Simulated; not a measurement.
{"formula": "Sr4AgSn3", "space_group": "Pmm2", "property": "Mössbauer parameters", "of": {"nucleus": "119Sn"}, "method": {"name": "r²SCAN", "program": "dft", "known_error": "In our tests its isomer shifts missed 27 measured ones by 0.12 mm/s on average, and its splittings were typically a quarter off, and too large for tin(II)."}, "notes": ["The parameters are for atoms at rest. Velocities are for the γ ray of 23.87 keV. The splitting has the sign of eQVzz, for the excited level's tabulated quadrupole moment Q of −132 mb (Stone, IAEA, INDC(NDS)-0833, 2021). A site's number counts its element's sites in the structure's order.", "The hyperfine field rests on the calculated magnetic order, leaves out its orbital and dipolar parts, and isn't given as a value. At Sb in Pd₂MnSb it was 15% too large (Phys. Rev. C 13, OSTI 7362589).", "The isomer shift is against CaSnO₃ or SnO₂, from the density at the nucleus by a straight line that is fitted to the measured shifts of 27 sites. How well it ranks similar crystals hasn't been tested.", "Spin–orbit coupling is left out, which can move the gradients at and beside Sn. In our tests it moved some heavy elements' by next to nothing, and Bi's in Bi₂Se₃ by over half.", "The gradients are those of the magnetic state, whose order, uneven filling of the orbitals or slight distortion can give a site a gradient or an asymmetry that the structure's symmetry forbids."], "caution": "The crystal's structure or ground state is in some doubt; see the notes after the results.", "values": {"sites": {"Sn1": {"isomer_shift_mm_per_s": 2.01, "quadrupole_splitting_mm_per_s": 1.57, "Vzz_1e21_V_per_m2": -17.4, "asymmetry": 0.73, "Vzz_axis": "along b", "contact_hyperfine_field_T": null}, "Sn2": {"isomer_shift_mm_per_s": 1.9, "quadrupole_splitting_mm_per_s": 1.11, "Vzz_1e21_V_per_m2": -13.0, "asymmetry": 0.38, "Vzz_axis": "along b", "contact_hyperfine_field_T": null}, "Sn3": {"isomer_shift_mm_per_s": 2.04, "quadrupole_splitting_mm_per_s": 1.57, "Vzz_1e21_V_per_m2": -17.5, "asymmetry": 0.7, "Vzz_axis": "along b", "contact_hyperfine_field_T": null}}, "mean_isomer_shift_mm_per_s": 1.98}, "structure": {"cell": {"a": 4.674, "b": 4.957, "c": 11.949}, "sites": [["Sr", "1a", 0, 0, 0], ["Sr", "1b", 0, 0.5, 0.4901], ["Sr", "1c", 0.5, 0, 0.7165], ["Sr", "1d", 0.5, 0.5, 0.223], ["Ag", "1a", 0, 0, 0.294], ["Sn", "1b", 0, 0.5, 0.7808], ["Sn", "1c", 0.5, 0, 0.425], ["Sn", "1d", 0.5, 0.5, 0.9347]], "relaxed_in": "r²SCAN", "starting_structure": "a calculated one from the Alexandria database"}, "ground_state": {"method": "r²SCAN", "program": "dft", "energy_above_hull_meV_per_atom": 62, "magnetic_order": "ferromagnetic", "kind_of_order_is_decided_in_this_method": false}, "notes_on_the_results": {"notes": ["At Sn1 the calculation gives a contact hyperfine field of +1.3 T, counted as positive along the crystal's net spin moment.", "At Sn2 the calculation gives a contact hyperfine field of −3.9 T, counted as positive along the crystal's net spin moment.", "At Sn3 the calculation gives a contact hyperfine field of +11.9 T, counted as positive along the crystal's net spin moment.", "By Löwdin's projections, Sn1's valence shell holds 1.36 s and 3.01 p electrons, of which the p orbital along the axis of Vzz holds 1.20 electrons, and the two across it 0.91 each on average; Sn2's valence shell holds 1.38 s and 3.37 p electrons, of which the p orbital along the axis of Vzz holds 1.23 electrons, and the two across it 1.07 each on average; Sn3's valence shell holds 1.36 s and 2.98 p electrons, of which the p orbital along the axis of Vzz holds 1.18 electrons, and the two across it 0.90 each on average. These counts move charge from anions to cations, so they compare only between sites with like neighbours, and to about 0.03 electron. In our tests such counts followed large changes of a gradient, but not always those of about 10%. In a few test crystals an s electron was worth about +3.6 mm/s of shift, and a p electron −0.4.", "The remaining notes are on the crystal's structure and ground state.", "The magnetic order is undecided, since no order with opposed spins was tried. DFT often gives a metal weak moments that the real one lacks, so this one's may not be real."]}, "run_times": {"this_property": ["r²SCAN single point with electric field gradients, 2 runs (8 atoms, spin-polarised): 1.7 min (704 k-points) and 3.2 min (1,430 k-points) on 16 vCPUs (AMD EPYC).", "r²SCAN single point (8 atoms, 336 k-points, spin-polarised): 71 s on 16 vCPUs (AMD EPYC).", "Together these used 97 vCPU-minutes."]}}